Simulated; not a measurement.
{"material": "amorphous Ga₁O₁.₂₉N₀.₁₄ on InAs", "family": "amorphous insulators on silicon, germanium and other cubic channels", "design": {"channel": "InAs", "host": "Ga", "guest": null, "share": 0.3, "nitrogen": 0.1}, "what": "one periodic stack of amorphous Ga₁O₁.₂₉N₀.₁₄ and InAs(001), with two interfaces", "formula": "Ga76In48As40N12O108", "method": "A stack is periodic, with two abrupt interfaces on InAs(001), and has no native oxide, interlayer, hydrogen or fixed charge. Both of the channel's faces end in In. The insulator has just enough extra anions to take the electrons of the faces' cut bonds. The insulator was melted and quenched between the faces by the learned potential PET-MAD, with every mass set to 25 u, under restraints that keep the channel whole, its back bonds free of anions, the anions apart and the film unpolarised. Then r²SCAN relaxed it for up to about eight steps at one k-point, with the channel's inner planes held, and lined up the two sides by the potentials at their atoms. The insulator's edges are medians over 6 cells of the glass alone, which PET-MAD quenched and r²SCAN relaxed. They are from PBE0 with 1/ε∞ of exact exchange, in one snapshot of PET-MAD's zero-point and 300 K vibrations. The channel's edges are HSE06's at r²SCAN's lattice, with the valence edge raised as spin–orbit coupling raises r²SCAN's. The code is our DFT code, but for the channel's lattice and spin–orbit shift and the glass's ε∞, which are VASP's.", "check_against_measurements": {"summary": "This method failed its check, against internal photoemission from one group on 12 channels and photoemission from seven groups on silicon. Between channels, a change in the insulator's conduction edge over the channel's valence edge was 0.68 eV off (root mean square), where 0.5 was allowed and predicting no change gives 0.70. A change of insulator was 0.69 eV off for electrons, against 0.64, and 0.87 for holes, against 0.92. Without silica, both were about twice as far off as predicting no change. Against internal photoemission, the conduction edges of insulators other than silica lay 0.5 eV too low on silicon, on average, and 0.5 eV too high on germanium. Barriers for holes were 0.7 eV too high on average, and Al₂O₃'s and HfO₂'s on silicon 0.9 to 2.3 eV too high. Nine of the alloy channels weren't compared, SiGe among them. The channel's gap, which the barrier for electrons subtracts, is unchecked, as are the density, the permittivity and the bonds.", "properties": {}}, "caveats": ["The potential feels no long-range field, and it sets where the ions near the interface end up, and so the interface's dipole. Melting eight pairs again in r²SCAN moved their mean barriers by up to 0.7 eV, and the standard errors leave that out.", "A stack has a gap if r²SCAN gives it over 0.3 eV at its one k-point. The others are averaged in, and the mean is unsound if they are the majority.", "By our own rule, a cell is partly crystallised if its cations' strongest Bragg peak is over half a perfect crystal's. Glassy ones have 0.15 to 0.4 of it, and some lie between.", "The hybrid's gaps of these glasses can miss those of real films by about 2 eV either way. Silica's is 9.9 eV against a measured 8.9 (Afanas'ev and Stesmans, 2000)."], "this_stack": {"electron_barrier_ev": 0.785, "hole_barrier_ev": 3.268, "r2scan_gap_at_one_k_point_ev": 0.876}, "mean_of_all_stacks": {"electron_barrier_ev": 1.185, "hole_barrier_ev": 2.867, "percent_with_a_gap": 100.0}, "partly_crystallised": false, "strongest_bragg_peak_of_the_cations": 0.128, "mean_atom_of_the_channel_faces": {"bonds_to_insulator_anions": 2.312, "bonds_to_insulator_cations": 0.312, "bonds_along_the_face": 0.0, "share_with_under_four_bonds": 0.0}, "largest_force_left_ev_angstrom": 0.11, "quench_ps": 14.7, "structure_from_learned_potential": {"lattice_angstrom": [[12.219, 0.0, 0.0], [0.0, 12.219, 0.0], [0.0, 0.0, 34.137]], "sites_fractional": [["In", 0.9957, 0.0222, 0.4468], ["In", 0.2508, 0.242, 0.4442], ["In", 0.9901, 0.5029, 0.4406], ["In", 0.2392, 0.7309, 0.4602], ["In", 0.4987, 0.0154, 0.4429], ["In", 0.746, 0.2618, 0.4483], ["In", 0.4758, 0.4714, 0.4572], ["In", 0.7894, 0.7724, 0.4434], ["As", 0.1254, 0.3741, 0.4024], ["As", 0.3735, 0.1277, 0.397], ["As", 0.1296, 0.8758, 0.4102], ["As", 0.3734, 0.6217, 0.4114], ["As", 0.6146, 0.379, 0.4046], ["As", 0.8699, 0.137, 0.4014], ["As", 0.6252, 0.8716, 0.4055], ["As", 0.8783, 0.6319, 0.3959], ["In", 0.0013, 0.2519, 0.3571], ["In", 0.2455, 0.9934, 0.3588], ["In", 0.0122, 0.7605, 0.3579], ["In", 0.2524, 0.5033, 0.36], ["In", 0.5043, 0.2533, 0.3567], ["In", 0.7481, 0.9996, 0.3592], ["In", 0.4988, 0.7458, 0.361], ["In", 0.7446, 0.4976, 0.3582], ["As", 0.125, 0.125, 0.3132], ["As", 0.375, 0.375, 0.3132], ["As", 0.125, 0.625, 0.3132], ["As", 0.375, 0.875, 0.3132], ["As", 0.625, 0.125, 0.3132], ["As", 0.875, 0.375, 0.3132], ["As", 0.625, 0.625, 0.3132], ["As", 0.875, 0.875, 0.3132], ["In", 0.0, 0.0, 0.2684], ["In", 0.25, 0.25, 0.2684], ["In", 0.0, 0.5, 0.2684], ["In", 0.25, 0.75, 0.2684], ["In", 0.5, 0.0, 0.2684], ["In", 0.75, 0.25, 0.2684], ["In", 0.5, 0.5, 0.2684], ["In", 0.75, 0.75, 0.2684], ["As", 0.125, 0.375, 0.2237], ["As", 0.375, 0.125, 0.2237], ["As", 0.125, 0.875, 0.2237], ["As", 0.375, 0.625, 0.2237], ["As", 0.625, 0.375, 0.2237], ["As", 0.875, 0.125, 0.2237], ["As", 0.625, 0.875, 0.2237], ["As", 0.875, 0.625, 0.2237], ["In", 0.0, 0.25, 0.179], ["In", 0.25, 0.0, 0.179], ["In", 0.0, 0.75, 0.179], ["In", 0.25, 0.5, 0.179], ["In", 0.5, 0.25, 0.179], ["In", 0.75, 0.0, 0.179], ["In", 0.5, 0.75, 0.179], ["In", 0.75, 0.5, 0.179], ["As", 0.125, 0.125, 0.1342], ["As", 0.375, 0.375, 0.1342], ["As", 0.125, 0.625, 0.1342], ["As", 0.375, 0.875, 0.1342], ["As", 0.625, 0.125, 0.1342], ["As", 0.875, 0.375, 0.1342], ["As", 0.625, 0.625, 0.1342], ["As", 0.875, 0.875, 0.1342], ["In", 0.9991, 0.0007, 0.0884], ["In", 0.2477, 0.2532, 0.0903], ["In", 0.987, 0.5111, 0.0886], ["In", 0.2473, 0.753, 0.0911], ["In", 0.5062, 0.9993, 0.0882], ["In", 0.7481, 0.2484, 0.0893], ["In", 0.5031, 0.4999, 0.0897], ["In", 0.753, 0.7473, 0.0853], ["As", 0.125, 0.3906, 0.0505], ["As", 0.3724, 0.125, 0.0468], ["As", 0.1145, 0.8616, 0.0452], ["As", 0.3901, 0.6442, 0.049], ["As", 0.6256, 0.373, 0.0428], ["As", 0.8816, 0.1364, 0.0437], ["As", 0.6458, 0.893, 0.0416], ["As", 0.8689, 0.6191, 0.0341], ["In", 0.0186, 0.2611, 0.0032], ["In", 0.2382, 0.997, 0.0081], ["In", 0.0005, 0.7527, 0.9891], ["In", 0.2496, 0.5289, 0.0117], ["In", 0.467, 0.2761, 0.0041], ["In", 0.8025, 0.9931, 0.9942], ["In", 0.4978, 0.7842, 0.0036], ["In", 0.76, 0.4642, 0.9902], ["O", 0.9617, 0.3132, 0.5378], ["Ga", 0.172, 0.8856, 0.648], ["O", 0.1444, 0.6314, 0.9783], ["O", 0.6569, 0.9865, 0.6143], ["Ga", 0.6913, 0.6579, 0.6117], ["Ga", 0.3963, 0.9076, 0.6977], ["Ga", 0.8162, 0.2916, 0.8559], ["O", 0.1625, 0.4028, 0.5256], ["O", 0.2278, 0.3539, 0.7765], ["Ga", 0.0904, 0.3191, 0.5693], ["O", 0.9202, 0.8489, 0.6613], ["Ga", 0.6557, 0.6201, 0.516], ["O", 0.7603, 0.3071, 0.6378], ["O", 0.9457, 0.251, 0.768], ["Ga", 0.6396, 0.8974, 0.6566], ["Ga", 0.341, 0.4891, 0.8784], ["O", 0.0511, 0.107, 0.9035], ["O", 0.3981, 0.4445, 0.6357], ["O", 0.0938, 0.6542, 0.7157], ["O", 0.6952, 0.2888, 0.8893], ["O", 0.1215, 0.6021, 0.4717], ["O", 0.1095, 0.7804, 0.7847], ["Ga", 0.3153, 0.3765, 0.528], ["N", 0.2718, 0.2034, 0.6385], ["Ga", 0.9083, 0.5799, 0.6386], ["Ga", 0.3624, 0.073, 0.8149], ["O", 0.2774, 0.559, 0.7387], ["O", 0.7656, 0.4605, 0.5545], ["Ga", 0.5814, 0.3785, 0.9141], ["Ga", 0.9549, 0.8206, 0.6082], ["O", 0.6203, 0.1203, 0.4622], ["O", 0.8668, 0.6299, 0.6899], ["O", 0.9574, 0.5479, 0.5274], ["Ga", 0.4216, 0.7447, 0.5457], ["O", 0.0135, 0.74, 0.9246], ["Ga", 0.2481, 0.3517, 0.9479], ["O", 0.7279, 0.9373, 0.6988], ["Ga", 0.8089, 0.7926, 0.6964], ["Ga", 0.2701, 0.3579, 0.6408], ["O", 0.5685, 0.1187, 0.5551], ["Ga", 0.193, 0.1184, 0.6766], ["Ga", 0.5071, 0.0099, 0.5936], ["O", 0.2671, 0.4889, 0.9271], ["O", 0.8895, 0.8216, 0.7496], ["Ga", 0.0299, 0.6614, 0.8061], ["Ga", 0.8949, 0.4087, 0.7707], ["Ga", 0.0087, 0.8421, 0.8831], ["N", 0.709, 0.7061, 0.732], ["Ga", 0.1506, 0.6028, 0.9256], ["Ga", 0.8687, 0.4235, 0.5194], ["Ga", 0.0652, 0.1532, 0.7688], ["Ga", 0.7814, 0.3288, 0.6914], ["Ga", 0.7781, 0.0208, 0.5865], ["O", 0.289, 0.2118, 0.9342], ["O", 0.3967, 0.6643, 0.5909], ["O", 0.7971, 0.4392, 0.7286], ["O", 0.5677, 0.5692, 0.6176], ["Ga", 0.541, 0.9635, 0.8694], ["Ga", 0.1595, 0.1196, 0.938], ["O", 0.7683, 0.5315, 0.6316], ["O", 0.9832, 0.7918, 0.5347], ["O", 0.3296, 0.0467, 0.6931], ["O", 0.4989, 0.1477, 0.6253], ["O", 0.4435, 0.3651, 0.8912], ["O", 0.1949, 0.4172, 0.5986], ["O", 0.5341, 0.6991, 0.9555], ["Ga", 0.4345, 0.639, 0.8231], ["N", 0.1426, 0.8908, 0.8643], ["O", 0.3495, 0.5132, 0.823], ["O", 0.8579, 0.8936, 0.8756], ["N", 0.4942, 0.6609, 0.7745], ["O", 0.7864, 0.0503, 0.7824], ["N", 0.1449, 0.197, 0.7223], ["O", 0.3717, 0.2683, 0.5631], ["Ga", 0.1485, 0.5594, 0.6085], ["O", 0.7378, 0.2035, 0.7211], ["Ga", 0.7171, 0.5642, 0.7107], ["O", 0.2158, 0.3767, 0.8612], ["Ga", 0.2845, 0.155, 0.5856], ["Ga", 0.1395, 0.7982, 0.5495], ["N", 0.0264, 0.5244, 0.9039], ["O", 0.0993, 0.3227, 0.9498], ["O", 0.3422, 0.1902, 0.7837], ["O", 0.1125, 0.8912, 0.6989], ["O", 0.3913, 0.4991, 0.5401], ["O", 0.7873, 0.6694, 0.4919], ["O", 0.4921, 0.8825, 0.7459], ["O", 0.1068, 0.0278, 0.6455], ["O", 0.7805, 0.6605, 0.8909], ["Ga", 0.8969, 0.222, 0.6279], ["O", 0.8645, 0.0799, 0.6501], ["O", 0.4672, 0.9683, 0.8226], ["O", 0.9008, 0.8798, 0.9727], ["O", 0.9165, 0.6796, 0.5988], ["O", 0.3354, 0.169, 0.856], ["O", 0.3079, 0.7951, 0.7348], ["O", 0.7577, 0.2171, 0.5076], ["O", 0.2302, 0.9871, 0.945], ["Ga", 0.0579, 0.323, 0.7026], ["Ga", 0.6546, 0.157, 0.9164], ["O", 0.7837, 0.3269, 0.8035], ["O", 0.5083, 0.8682, 0.5702], ["O", 0.417, 0.9962, 0.4936], ["Ga", 0.3589, 0.7017, 0.6399], ["N", 0.962, 0.0631, 0.5104], ["O", 0.1677, 0.9556, 0.5358], ["Ga", 0.3193, 0.9466, 0.5272], ["O", 0.4592, 0.0443, 0.9073], ["O", 0.1093, 0.8198, 0.6055], ["O", 0.5695, 0.375, 0.5884], ["O", 0.3361, 0.3799, 0.991], ["O", 0.1461, 0.6352, 0.5625], ["O", 0.1502, 0.1238, 0.469], ["Ga", 0.4097, 0.2019, 0.9021], ["O", 0.3984, 0.2751, 0.7034], ["O", 0.1125, 0.5355, 0.8144], ["Ga", 0.898, 0.9642, 0.7656], ["Ga", 0.2584, 0.7891, 0.8696], ["Ga", 0.407, 0.1662, 0.6669], ["O", 0.3092, 0.8356, 0.6561], ["O", 0.0293, 0.2749, 0.6155], ["O", 0.8678, 0.4003, 0.4666], ["N", 0.9085, 0.5902, 0.7795], ["Ga", 0.1812, 0.5476, 0.6929], ["Ga", 0.2899, 0.2577, 0.7388], ["O", 0.1238, 0.1282, 0.9905], ["Ga", 0.875, 0.6757, 0.5408], ["O", 0.7043, 0.7607, 0.6517], ["Ga", 0.5153, 0.2399, 0.5801], ["O", 0.888, 0.8909, 0.4671], ["O", 0.8693, 0.1434, 0.8556], ["Ga", 0.3698, 0.945, 0.9351], ["Ga", 0.9247, 0.638, 0.8946], ["Ga", 0.8882, 0.1832, 0.5315], ["O", 0.2302, 0.6484, 0.8833], ["O", 0.0198, 0.4409, 0.7363], ["Ga", 0.9657, 0.5824, 0.7273], ["N", 0.7192, 0.7044, 0.561], ["O", 0.9668, 0.7201, 0.8493], ["Ga", 0.3916, 0.6582, 0.7346], ["O", 0.4974, 0.9245, 0.6591], ["O", 0.6594, 0.0587, 0.8733], ["O", 0.9295, 0.044, 0.7201], ["O", 0.8906, 0.3637, 0.9686], ["Ga", 0.1098, 0.5453, 0.5208], ["Ga", 0.7426, 0.782, 0.864], ["O", 0.5457, 0.7354, 0.5134], ["O", 0.9013, 0.936, 0.5822], ["Ga", 0.6616, 0.0929, 0.5123], ["N", 0.2862, 0.787, 0.5213], ["Ga", 0.803, 0.1941, 0.773], ["O", 0.5978, 0.5002, 0.4955], ["O", 0.0434, 0.5308, 0.647], ["O", 0.165, 0.1874, 0.5549], ["O", 0.5371, 0.2315, 0.9394], ["O", 0.6475, 0.4679, 0.9462], ["Ga", 0.1351, 0.919, 0.8113], ["Ga", 0.8088, 0.7094, 0.7763], ["Ga", 0.2512, 0.2687, 0.8235], ["O", 0.188, 0.3986, 0.6856], ["Ga", 0.0788, 0.4452, 0.8581], ["O", 0.0317, 0.0091, 0.7875], ["Ga", 0.1107, 0.0872, 0.5194], ["O", 0.2366, 0.6153, 0.6486], ["Ga", 0.5944, 0.7685, 0.7616], ["Ga", 0.5006, 0.7262, 0.9066], ["O", 0.6155, 0.4669, 0.6943], ["Ga", 0.6403, 0.8365, 0.5436], ["O", 0.4416, 0.6464, 0.6829], ["Ga", 0.9778, 0.3875, 0.9257], ["O", 0.2699, 0.9671, 0.7914], ["O", 0.6013, 0.8271, 0.8811], ["Ga", 0.1522, 0.7863, 0.7329], ["O", 0.3533, 0.0223, 0.577], ["Ga", 0.7895, 0.076, 0.6977], ["Ga", 0.3833, 0.862, 0.7851], ["O", 0.1188, 0.187, 0.8199], ["Ga", 0.2395, 0.4976, 0.7868], ["O", 0.7107, 0.7754, 0.8099], ["O", 0.77, 0.0789, 0.9376], ["Ga", 0.7143, 0.4106, 0.6006], ["N", 0.9634, 0.3359, 0.8704], ["O", 0.3958, 0.9124, 0.9864], ["O", 0.3815, 0.8288, 0.9007], ["O", 0.4668, 0.6075, 0.8749], ["Ga", 0.9808, 0.9847, 0.6737], ["Ga", 0.8104, 0.032, 0.8855], ["O", 0.3414, 0.7635, 0.8235], ["N", 0.7319, 0.9615, 0.5329], ["Ga", 0.4599, 0.5008, 0.5861], ["Ga", 0.0197, 0.1886, 0.8621], ["Ga", 0.5066, 0.5143, 0.6645], ["Ga", 0.8928, 0.9244, 0.5216], ["O", 0.3563, 0.3489, 0.4766], ["O", 0.8287, 0.1619, 0.5811], ["O", 0.9262, 0.2836, 0.6827]]}, "structure_after_r2scan": {"lattice_angstrom": [[12.219, 0.0, 0.0], [0.0, 12.219, 0.0], [0.0, 0.0, 34.137]], "sites_fractional": [["In", 0.9927, 0.0146, 0.4463], ["In", 0.243, 0.2385, 0.4444], ["In", 0.9817, 0.5016, 0.443], ["In", 0.2385, 0.7245, 0.4588], ["In", 0.4918, 0.0123, 0.4422], ["In", 0.7434, 0.2531, 0.4476], ["In", 0.4755, 0.4617, 0.4568], ["In", 0.7839, 0.7676, 0.4422], ["As", 0.1192, 0.3739, 0.4039], ["As", 0.3682, 0.1272, 0.3969], ["As", 0.1289, 0.8708, 0.4103], ["As", 0.3751, 0.6155, 0.4114], ["As", 0.614, 0.3731, 0.4042], ["As", 0.8685, 0.1309, 0.4009], ["As", 0.6205, 0.8687, 0.4057], ["As", 0.8762, 0.628, 0.3956], ["In", 0.9993, 0.2498, 0.3576], ["In", 0.2429, 0.9909, 0.3589], ["In", 0.0106, 0.7578, 0.3581], ["In", 0.2497, 0.5003, 0.3607], ["In", 0.5013, 0.2504, 0.3566], ["In", 0.7447, 0.996, 0.3593], ["In", 0.4963, 0.743, 0.3608], ["In", 0.742, 0.4943, 0.3584], ["As", 0.125, 0.125, 0.3132], ["As", 0.375, 0.375, 0.3132], ["As", 0.125, 0.625, 0.3132], ["As", 0.375, 0.875, 0.3132], ["As", 0.625, 0.125, 0.3132], ["As", 0.875, 0.375, 0.3132], ["As", 0.625, 0.625, 0.3132], ["As", 0.875, 0.875, 0.3132], ["In", 0.0, 0.0, 0.2684], ["In", 0.25, 0.25, 0.2684], ["In", 0.0, 0.5, 0.2684], ["In", 0.25, 0.75, 0.2684], ["In", 0.5, 0.0, 0.2684], ["In", 0.75, 0.25, 0.2684], ["In", 0.5, 0.5, 0.2684], ["In", 0.75, 0.75, 0.2684], ["As", 0.125, 0.375, 0.2237], ["As", 0.375, 0.125, 0.2237], ["As", 0.125, 0.875, 0.2237], ["As", 0.375, 0.625, 0.2237], ["As", 0.625, 0.375, 0.2237], ["As", 0.875, 0.125, 0.2237], ["As", 0.625, 0.875, 0.2237], ["As", 0.875, 0.625, 0.2237], ["In", 0.0, 0.25, 0.179], ["In", 0.25, 0.0, 0.179], ["In", 0.0, 0.75, 0.179], ["In", 0.25, 0.5, 0.179], ["In", 0.5, 0.25, 0.179], ["In", 0.75, 0.0, 0.179], ["In", 0.5, 0.75, 0.179], ["In", 0.75, 0.5, 0.179], ["As", 0.125, 0.125, 0.1342], ["As", 0.375, 0.375, 0.1342], ["As", 0.125, 0.625, 0.1342], ["As", 0.375, 0.875, 0.1342], ["As", 0.625, 0.125, 0.1342], ["As", 0.875, 0.375, 0.1342], ["As", 0.625, 0.625, 0.1342], ["As", 0.875, 0.875, 0.1342], ["In", 0.9997, 0.9995, 0.0884], ["In", 0.2492, 0.2515, 0.0902], ["In", 0.9875, 0.5103, 0.0881], ["In", 0.2484, 0.7515, 0.0908], ["In", 0.5076, 0.9978, 0.0884], ["In", 0.7481, 0.2483, 0.0892], ["In", 0.5041, 0.4986, 0.0898], ["In", 0.7537, 0.7465, 0.0851], ["As", 0.1248, 0.3871, 0.0498], ["As", 0.3714, 0.1201, 0.0465], ["As", 0.112, 0.8572, 0.045], ["As", 0.3905, 0.6411, 0.0482], ["As", 0.6258, 0.3721, 0.0422], ["As", 0.8807, 0.134, 0.0434], ["As", 0.6482, 0.8931, 0.0411], ["As", 0.8689, 0.6176, 0.0329], ["In", 0.0181, 0.2561, 0.0027], ["In", 0.2374, 0.9908, 0.0079], ["In", 0.001, 0.7502, 0.9876], ["In", 0.2502, 0.5246, 0.0115], ["In", 0.4664, 0.2717, 0.0054], ["In", 0.8062, 0.9885, 0.9938], ["In", 0.5009, 0.7805, 0.0041], ["In", 0.7598, 0.4618, 0.9894], ["O", 0.9649, 0.2982, 0.535], ["Ga", 0.1691, 0.8734, 0.6458], ["O", 0.1458, 0.6269, 0.9771], ["O", 0.6526, 0.9718, 0.6136], ["Ga", 0.6896, 0.6446, 0.6107], ["Ga", 0.3887, 0.8919, 0.6973], ["Ga", 0.8185, 0.2847, 0.8554], ["O", 0.1643, 0.3923, 0.5243], ["O", 0.2323, 0.3445, 0.7758], ["Ga", 0.0913, 0.3056, 0.5675], ["O", 0.9192, 0.8335, 0.6605], ["Ga", 0.6523, 0.6108, 0.514], ["O", 0.7634, 0.2917, 0.6382], ["O", 0.948, 0.2386, 0.7671], ["Ga", 0.6381, 0.8834, 0.6564], ["Ga", 0.3437, 0.4775, 0.8786], ["O", 0.0525, 0.0972, 0.9021], ["O", 0.3978, 0.4322, 0.6352], ["O", 0.0973, 0.64, 0.7142], ["O", 0.6969, 0.2828, 0.888], ["O", 0.1244, 0.5949, 0.4711], ["O", 0.1142, 0.7685, 0.7831], ["Ga", 0.3167, 0.3654, 0.5277], ["N", 0.2713, 0.1903, 0.638], ["Ga", 0.9046, 0.5646, 0.6371], ["Ga", 0.3634, 0.0656, 0.8158], ["O", 0.2823, 0.5501, 0.7394], ["O", 0.7748, 0.4437, 0.5563], ["Ga", 0.5825, 0.3704, 0.9138], ["Ga", 0.95, 0.8042, 0.6073], ["O", 0.6165, 0.1127, 0.4617], ["O", 0.868, 0.6157, 0.6887], ["O", 0.9559, 0.5358, 0.521], ["Ga", 0.4188, 0.7335, 0.5449], ["O", 0.0129, 0.7342, 0.9229], ["Ga", 0.2472, 0.3434, 0.9485], ["O", 0.7287, 0.9223, 0.6982], ["Ga", 0.808, 0.7779, 0.6956], ["Ga", 0.2705, 0.3447, 0.6398], ["O", 0.568, 0.1083, 0.5543], ["Ga", 0.1919, 0.1057, 0.6761], ["Ga", 0.5062, 0.9991, 0.5909], ["O", 0.2663, 0.4788, 0.9258], ["O", 0.8919, 0.809, 0.7494], ["Ga", 0.0334, 0.6504, 0.8048], ["Ga", 0.8963, 0.3988, 0.7702], ["Ga", 0.0108, 0.8353, 0.8817], ["N", 0.7123, 0.6914, 0.7319], ["Ga", 0.1525, 0.5941, 0.9249], ["Ga", 0.8683, 0.4071, 0.5184], ["Ga", 0.068, 0.1425, 0.7684], ["Ga", 0.7894, 0.3114, 0.6913], ["Ga", 0.7736, 0.0058, 0.5852], ["O", 0.2889, 0.2045, 0.9338], ["O", 0.3907, 0.6521, 0.5896], ["O", 0.7993, 0.425, 0.7272], ["O", 0.5623, 0.5627, 0.6177], ["Ga", 0.5436, 0.957, 0.8707], ["Ga", 0.1591, 0.1117, 0.9376], ["O", 0.7629, 0.5177, 0.6319], ["O", 0.9813, 0.7777, 0.5328], ["O", 0.3272, 0.0326, 0.6923], ["O", 0.4967, 0.1336, 0.6244], ["O", 0.4453, 0.357, 0.8908], ["O", 0.1945, 0.403, 0.5977], ["O", 0.5452, 0.7011, 0.9552], ["Ga", 0.4389, 0.6278, 0.8235], ["N", 0.1455, 0.8807, 0.8627], ["O", 0.3526, 0.5035, 0.8235], ["O", 0.8594, 0.8864, 0.8738], ["N", 0.4992, 0.6449, 0.7746], ["O", 0.7904, 0.0373, 0.7821], ["N", 0.1481, 0.1856, 0.722], ["O", 0.3724, 0.2578, 0.5632], ["Ga", 0.145, 0.5442, 0.6083], ["O", 0.7433, 0.1891, 0.7212], ["Ga", 0.7185, 0.5501, 0.7097], ["O", 0.2168, 0.3674, 0.8603], ["Ga", 0.2846, 0.1434, 0.585], ["Ga", 0.1362, 0.7847, 0.5485], ["N", 0.028, 0.5174, 0.9027], ["O", 0.0985, 0.3153, 0.9486], ["O", 0.3434, 0.179, 0.7833], ["O", 0.1116, 0.8759, 0.697], ["O", 0.3959, 0.486, 0.5394], ["O", 0.7835, 0.6614, 0.4902], ["O", 0.4977, 0.8657, 0.7485], ["O", 0.1051, 0.0159, 0.645], ["O", 0.7832, 0.6518, 0.8886], ["Ga", 0.8982, 0.2044, 0.6271], ["O", 0.8644, 0.0646, 0.6501], ["O", 0.4711, 0.9637, 0.8235], ["O", 0.9054, 0.8796, 0.9699], ["O", 0.9119, 0.6633, 0.597], ["O", 0.3391, 0.1632, 0.8561], ["O", 0.3098, 0.7852, 0.7316], ["O", 0.7577, 0.2043, 0.5069], ["O", 0.2294, 0.979, 0.9443], ["Ga", 0.0619, 0.311, 0.7026], ["Ga", 0.6604, 0.1522, 0.9161], ["O", 0.7875, 0.3169, 0.8027], ["O", 0.5061, 0.8556, 0.5693], ["O", 0.4119, 0.9849, 0.4929], ["Ga", 0.3558, 0.6901, 0.6388], ["N", 0.9606, 0.0498, 0.5101], ["O", 0.1643, 0.9429, 0.5353], ["Ga", 0.3154, 0.9338, 0.5265], ["O", 0.458, 0.0351, 0.9073], ["O", 0.1041, 0.8073, 0.6041], ["O", 0.5714, 0.3637, 0.5886], ["O", 0.3367, 0.3749, 0.9907], ["O", 0.1408, 0.621, 0.5624], ["O", 0.1471, 0.1143, 0.4682], ["Ga", 0.4114, 0.1937, 0.9029], ["O", 0.4009, 0.26, 0.7028], ["O", 0.115, 0.5249, 0.8135], ["Ga", 0.9024, 0.9509, 0.7657], ["Ga", 0.2613, 0.7805, 0.8695], ["Ga", 0.4058, 0.1511, 0.6664], ["O", 0.3069, 0.8261, 0.6524], ["O", 0.0283, 0.2575, 0.6126], ["O", 0.8611, 0.3889, 0.4654], ["N", 0.9129, 0.577, 0.7779], ["Ga", 0.1913, 0.5354, 0.6939], ["Ga", 0.2928, 0.2461, 0.7384], ["O", 0.1234, 0.1223, 0.9897], ["Ga", 0.873, 0.6624, 0.5383], ["O", 0.7047, 0.7477, 0.6507], ["Ga", 0.5156, 0.229, 0.5802], ["O", 0.887, 0.8813, 0.4659], ["O", 0.8705, 0.136, 0.8545], ["Ga", 0.3692, 0.936, 0.9355], ["Ga", 0.9276, 0.6315, 0.893], ["Ga", 0.8872, 0.1696, 0.5312], ["O", 0.2299, 0.6409, 0.8824], ["O", 0.0207, 0.4276, 0.7354], ["Ga", 0.9691, 0.5688, 0.7254], ["N", 0.7164, 0.6903, 0.5596], ["O", 0.969, 0.7126, 0.8471], ["Ga", 0.3961, 0.6511, 0.735], ["O", 0.4969, 0.9062, 0.6622], ["O", 0.6623, 0.0508, 0.874], ["O", 0.9314, 0.0283, 0.7196], ["O", 0.8891, 0.3599, 0.9674], ["Ga", 0.1112, 0.5345, 0.5195], ["Ga", 0.744, 0.775, 0.8632], ["O", 0.5421, 0.7235, 0.5121], ["O", 0.8942, 0.9178, 0.5811], ["Ga", 0.6606, 0.0816, 0.5112], ["N", 0.2832, 0.7747, 0.5209], ["Ga", 0.8066, 0.1816, 0.7736], ["O", 0.6013, 0.487, 0.4943], ["O", 0.0376, 0.5113, 0.6446], ["O", 0.1682, 0.176, 0.553], ["O", 0.5406, 0.2234, 0.9383], ["O", 0.6483, 0.4628, 0.9447], ["Ga", 0.1403, 0.9069, 0.8098], ["Ga", 0.8132, 0.6962, 0.7756], ["Ga", 0.2529, 0.2595, 0.8231], ["O", 0.1913, 0.3874, 0.685], ["Ga", 0.0811, 0.4367, 0.8578], ["O", 0.0371, 0.9971, 0.7862], ["Ga", 0.1093, 0.0749, 0.5187], ["O", 0.2341, 0.6021, 0.6479], ["Ga", 0.6001, 0.7538, 0.763], ["Ga", 0.5037, 0.7184, 0.9067], ["O", 0.6105, 0.4587, 0.6954], ["Ga", 0.6382, 0.8232, 0.5429], ["O", 0.4369, 0.6358, 0.6824], ["Ga", 0.9775, 0.3817, 0.9251], ["O", 0.2759, 0.9566, 0.7913], ["O", 0.6025, 0.8185, 0.8792], ["Ga", 0.1545, 0.773, 0.7311], ["O", 0.352, 0.0105, 0.5758], ["Ga", 0.7911, 0.0601, 0.6982], ["Ga", 0.3951, 0.8579, 0.7884], ["O", 0.1202, 0.1786, 0.8192], ["Ga", 0.2439, 0.4874, 0.7873], ["O", 0.7135, 0.7625, 0.8089], ["O", 0.7765, 0.0757, 0.9371], ["Ga", 0.7164, 0.3943, 0.6011], ["N", 0.9655, 0.3285, 0.8694], ["O", 0.3949, 0.9053, 0.9866], ["O", 0.3831, 0.8194, 0.901], ["O", 0.4698, 0.5991, 0.8755], ["Ga", 0.9804, 0.9688, 0.6732], ["Ga", 0.8144, 0.025, 0.8856], ["O", 0.3477, 0.7544, 0.8236], ["N", 0.7286, 0.9488, 0.5316], ["Ga", 0.4587, 0.49, 0.5864], ["Ga", 0.0207, 0.181, 0.8614], ["Ga", 0.5045, 0.5048, 0.6645], ["Ga", 0.8907, 0.9116, 0.5206], ["O", 0.3567, 0.3396, 0.476], ["O", 0.8271, 0.1464, 0.5806], ["O", 0.9329, 0.2681, 0.6814]]}, "definitions": "The barrier for holes is the channel's valence edge less the insulator's, and that for electrons is the insulator's conduction edge less the channel's. By our own rule, the glass's valence edge passes over one filled level for every 20 anions, which in oxides usually puts it 0.2 to 0.7 eV under the highest, and with nitrogen can put it further. Its conduction edge passes over up to as many empty levels that are spread over fewer than ten atoms.", "run_times": ["r²SCAN and HSE06 on the channel's crystal in our DFT code (8 atoms): 52 s on 16 vCPUs (AMD EPYC).", "melt, quench and vibrations of the glass with PET-MAD, 6 runs (124 atoms): 2,705 to 3,780 s each on 4 vCPUs (AMD EPYC).", "r²SCAN relaxation of the glass in our DFT code, 6 runs (124 atoms): 162 to 2,187 s each on 16 vCPUs (AMD EPYC, Intel Xeon).", "levels of the glass in our DFT code, once with HSE06 and twice with dielectric-dependent PBE0, 6 runs (124 atoms): 413 to 1,172 s each on 16 vCPUs (AMD EPYC, Intel Xeon).", "melt and quench of the insulator on the channel with PET-MAD, 10 runs (284 atoms): 1,095 to 2,236 s each on 16 vCPUs (AMD EPYC, Intel Xeon).", "r²SCAN relaxation of the stack in our DFT code, 10 runs (284 atoms): 265 to 1,546 s each on 16 vCPUs (AMD EPYC, Intel Xeon)."]}